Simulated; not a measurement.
{"conductor": "Co (hcp)", "space_group": "P6_3/mmc (194)", "shape": "a free-standing (0001) film", "atoms_in_the_bare_cut's_repeat": "Co4", "cover_on_the_upper_face": "O", "nominal_thickness_nm_at_PBEsol's_lattice": 0.79, "series": ["The (0001) films of Co (hcp), with O on the upper face", "Covers on the 0.79 nm (0001) film of Co (hcp)"], "about": "The ballistic conductance counts the channels that are open along the current, with the atoms at rest. It's the most that this perfect periodic structure could pass, with ideal contacts, and isn't a resistivity: a real line conducts far less once it's longer than a mean free path, and roughness can scatter its surface's states most.", "method": "Plane-wave PAW DFT in VASP, in PBEsol, r²SCAN and RPBE, at 450 eV, with the datasets O and Co, about 13 Å of vacuum and no dipole correction. The structure is PBEsol's, and in r²SCAN and RPBE it's scaled evenly to that method's own bulk volume, without being relaxed again. The self-consistent run, which gives the work function, has a Gaussian smearing of 0.06 eV, and k-points that span 60 Å or more. In its fixed potential we took the bands and their slopes at 1881 k-points in PBEsol, on a mesh that is 3 times as fine near the Fermi level. Our own script then continued each level linearly across its cell of that mesh, found the chemical potential at 300 K, and averaged the number of open channels over the electrons' energies. The bulk's values are calculated likewise, along the same direction. The nominal thickness is that of a layer that holds the conductor's atoms at the bulk's mean volume for an atom. The adsorption energy is over the bare film and half of a molecule of O2, at 0 K and with no zero-point energy, so a negative one binds. 1 fΩ m² is 10⁻¹⁵ Ω m², and one quantum is 77.5 µS.", "structure_found_by": "It's a flat cut through the crystal. It keeps PBEsol's bulk lattice along its plane, in the shortest repeat. PBEsol relaxed all its atoms, both as cut and from a shaken start with no symmetry. The shaken one ended no lower, to within 4 meV, so PBEsol then relaxed the other. Longer repeats and other packings weren't searched, so it needn't be the lowest form, and a real film might reconstruct or break up. One O atom in each 2 of those repeats was then set on the upper face at 6 places in turn, and the whole film was shaken and relaxed in PBEsol. Those ended up to 0.11 eV apart, and PBEsol relaxed the lowest, in any symmetry that it nearly had and that cost it no energy. It did the same for the next that was over 0.02 eV higher, and this is the lower of the two. Other coverages, other orders and starts beneath the face weren't tried. The cover has one atom in every 2 repeats of the bare film, or 9.6 per nm². It's perfectly ordered, so it changes the bands but scatters nothing. Its atoms lie 2.5 Å apart, in rows that are 4.3 Å apart and run at 60° to [11-20] and 30° to [1-100]. PBEsol's relaxation has 0.1 eV of smearing, and k-points that span 40 Å or more. With those it also tried a start with parallel moments and one with mixed signs, and larger moments where a start didn't settle. As in the bulk, it was relaxed with moments, and the lowest state was kept. The other methods start from its moments. Each method's final run also started from larger moments, whose state is taken, with no further relaxation, if it's over 3 meV lower. Another magnetic order may be lower still. The bare film, with which it's compared, is magnetic.", "tests": "Our sums gave free electrons' exact conductance within 1% in one, two and three dimensions, but they can miscount at a node or a small gap, usually upwards, unless the mesh there is very fine. Several metals' bulk conductances are within about 1% of those that a second code, our DFT code, gave by another method, and CoSi's and CuAl2's within 3%. A finer mesh moved most tested bulks' by at most about 1%. In seven films, of Cu, Ru, Mo, NiAl, MoP, CoSi and NbAs, a cutoff of 600 eV, 5 Å more vacuum, denser k-points or a finer mesh for the bands moved r²SCAN's conductance by at most 1.1%, its excess energy by 0.4% and its work function by 0.03 eV (0.7%). ", "lab_check": "The conductance hasn't been checked against measurements. The work functions missed our check, on 24 clean faces of ten elements, in films of 1.5 nm or more, against Derry, Kern and Worth's recommended values (as arXiv:1902.07811 quotes them). On average r²SCAN's were 0.28 eV (5.9%) off, PBEsol's 0.20 eV (4.2%) and RPBE's 0.41 eV (8.7%), mostly too low, where our mark was 5%. Their changes between faces were 38 to 43% off, against a mark of 35%, though about 89% had the right sign.", "doubts": ["Some of these results are doubtful; see the notes after them."], "results": {"PBEsol": {"ballistic_conductance_along": {"[11-20]": {"in_quanta_of_2e2_over_h_per_nm_of_width": 9.52, "per_area_of_the_cross_section_per_fOhm_m2": 0.931, "the_bulk's_per_fOhm_m2": 1.12, "over_the_bulk's": 0.834, "over_the_bare_film's": 0.752, "quanta_with_the_chemical_potential_shifted_by_eV": {"-0.2": 9.35, "-0.1": 8.94, "+0.1": 9.09, "+0.2": 9.02}, "percent_in_the_up_spin": 33, "conductivity_over_the_bulk's_if_all_states_had_one_lifetime": 0.548}, "[1-100]": {"in_quanta_of_2e2_over_h_per_nm_of_width": 10.7, "per_area_of_the_cross_section_per_fOhm_m2": 1.04, "the_bulk's_per_fOhm_m2": 1.09, "over_the_bulk's": 0.96, "over_the_bare_film's": 0.866, "quanta_with_the_chemical_potential_shifted_by_eV": {"-0.2": 9.96, "-0.1": 9.86, "+0.1": 10.4, "+0.2": 10.7}, "percent_in_the_up_spin": 38, "conductivity_over_the_bulk's_if_all_states_had_one_lifetime": 0.621}}, "density_of_states_at_the_chemical_potential_per_eV_and_atom_of_the_conductor": 1.05, "the_bulk's_density_of_states": 0.832, "mean_of_the_two_faces'_work_functions_eV": 5.56, "adsorption_energy_eV_per_atom": -2.5, "moments_in_the_atoms'_spheres_muB": {"least": 0.06, "most": 1.72, "sum": 12.48}}, "r²SCAN": {"lengths_scaled_by": 1.0093, "ballistic_conductance_along": {"[11-20]": {"in_quanta_of_2e2_over_h_per_nm_of_width": 7.97, "per_area_of_the_cross_section_per_fOhm_m2": 0.772, "the_bulk's_per_fOhm_m2": 1.06, "over_the_bulk's": 0.728, "over_the_bare_film's": 0.744, "quanta_with_the_chemical_potential_shifted_by_eV": {"-0.2": 7.45, "-0.1": 7.97, "+0.1": 7.87, "+0.2": 8.27}, "percent_in_the_up_spin": 38, "conductivity_over_the_bulk's_if_all_states_had_one_lifetime": 0.48}, "[1-100]": {"in_quanta_of_2e2_over_h_per_nm_of_width": 8.5, "per_area_of_the_cross_section_per_fOhm_m2": 0.823, "the_bulk's_per_fOhm_m2": 1.03, "over_the_bulk's": 0.8, "over_the_bare_film's": 0.822, "quanta_with_the_chemical_potential_shifted_by_eV": {"-0.2": 8.01, "-0.1": 8.24, "+0.1": 8.66, "+0.2": 9.07}, "percent_in_the_up_spin": 42, "conductivity_over_the_bulk's_if_all_states_had_one_lifetime": 0.57}}, "density_of_states_at_the_chemical_potential_per_eV_and_atom_of_the_conductor": 0.611, "the_bulk's_density_of_states": 0.786, "mean_of_the_two_faces'_work_functions_eV": 5.6, "adsorption_energy_eV_per_atom": -2.35, "moments_in_the_atoms'_spheres_muB": {"least": 0.09, "most": 1.95, "sum": 14.55}}, "RPBE": {"lengths_scaled_by": 1.0247, "ballistic_conductance_along": {"[11-20]": {"in_quanta_of_2e2_over_h_per_nm_of_width": 8.32, "per_area_of_the_cross_section_per_fOhm_m2": 0.794, "the_bulk's_per_fOhm_m2": 1.07, "over_the_bulk's": 0.745, "over_the_bare_film's": 0.712, "quanta_with_the_chemical_potential_shifted_by_eV": {"-0.2": 8.76, "-0.1": 8.48, "+0.1": 8.83, "+0.2": 8.79}, "percent_in_the_up_spin": 33, "conductivity_over_the_bulk's_if_all_states_had_one_lifetime": 0.519}, "[1-100]": {"in_quanta_of_2e2_over_h_per_nm_of_width": 9.04, "per_area_of_the_cross_section_per_fOhm_m2": 0.862, "the_bulk's_per_fOhm_m2": 1.04, "over_the_bulk's": 0.833, "over_the_bare_film's": 0.8, "quanta_with_the_chemical_potential_shifted_by_eV": {"-0.2": 9.44, "-0.1": 9.11, "+0.1": 9.51, "+0.2": 10.0}, "percent_in_the_up_spin": 36, "conductivity_over_the_bulk's_if_all_states_had_one_lifetime": 0.584}}, "density_of_states_at_the_chemical_potential_per_eV_and_atom_of_the_conductor": 0.855, "the_bulk's_density_of_states": 0.903, "mean_of_the_two_faces'_work_functions_eV": 5.34, "adsorption_energy_eV_per_atom": -1.95, "moments_in_the_atoms'_spheres_muB": {"least": 0.09, "most": 1.79, "sum": 13.41}}}, "agreement_on_the_conductance_per_area": {"[11-20]": {"range_across_methods_as_percent_of_their_mean": 19, "it_is": "below the bulk's in every method"}, "[1-100]": {"range_across_methods_as_percent_of_their_mean": 24, "it_is": "below the bulk's in every method"}}, "inside_the_film": {"about": "In PBEsol. The shares of the conductance along [11-20] weigh each state by its projections on the atoms' spheres, which favour d orbitals.", "layers": 4, "spacings_of_the_top_layers_in_the_bulk_and_here_A": [[1.981, 1.976], [1.981, 2.019], [1.981, 1.924]], "the_cover": {"atoms_per_nm2": 9.6, "height_over_the_conductor's_highest_atom_A": 1.05, "bonds_within_1.25_times_its_shortest_A": {"Co": [1.8, 1.8, 1.82]}, "percent_of_the_conductance": 2.8}, "percent_of_the_conductance_by_layer_from_the_top": [["Co2", 26.7], ["Co2", 23.3], ["Co2", 21.0], ["Co2", 26.2]]}, "structure_in_PBEsol": {"repeat_A": [[3.681, 2.1252, 0.0], [-1.227, 2.1252, 0.0]], "currents'_directions": {"[11-20]": [1.0, 0.0, 0.0], "[1-100]": [0.0, -1.0, 0.0]}, "atoms_A": [["Co", 2.463, 1.419, 7.496], ["Co", 1.238, 0.712, 9.419], ["Co", 2.483, 1.431, 11.434], ["Co", 1.214, 0.698, 13.378], ["Co", 3.693, 3.546, 7.492], ["Co", 2.463, 2.836, 9.418], ["Co", 3.706, 3.554, 11.442], ["Co", 2.513, 2.865, 13.449], ["O", 2.451, 1.412, 14.503]], "their_moments_muB": [1.71, 1.6, 1.71, 1.47, 1.68, 1.62, 1.58, 1.02, 0.06]}, "notes_on_the_results": {"doubts": ["Of the bare film. A start with moments didn't settle or gave no result, so a lower magnetic state may be missed."]}, "run_times": ["PBEsol relaxation of a bulk crystal, in VASP, 2 runs (2 atoms): 19 to 57 s each on 16 vCPUs (AMD EPYC).", "PBEsol bands of a bulk crystal, in VASP (2 atoms): 169 s on 16 vCPUs (AMD EPYC).", "r²SCAN relaxation of a bulk crystal, in VASP, 2 runs (2 atoms): 47 to 175 s each on 16 vCPUs (AMD EPYC).", "r²SCAN bands of a bulk crystal, in VASP (2 atoms): 511 s on 16 vCPUs (AMD EPYC).", "RPBE relaxation of a bulk crystal, in VASP, 2 runs (2 atoms): 31 to 58 s each on 16 vCPUs (AMD EPYC).", "RPBE bands of a bulk crystal, in VASP (2 atoms): 154 s on 16 vCPUs (AMD EPYC).", "PBEsol relaxation of a film, in VASP, 13 runs (4 to 9 atoms): 60 to 2,057 s each on 16 vCPUs (AMD EPYC, Intel Xeon).", "PBEsol single point of a film, in VASP, 10 runs (4 to 9 atoms): 35 to 4,352 s each on 16 vCPUs (AMD EPYC, Intel Xeon).", "single point or bands in VASP, with no result, 2 runs: 1,305 to 1,353 s each on 16 vCPUs (AMD EPYC, Intel Xeon).", "PBEsol bands of a film, in VASP, 2 runs (4 to 9 atoms): 594 to 5,986 s each on 16 vCPUs (AMD EPYC, Intel Xeon).", "PBEsol single point of a bulk crystal, in VASP (2 atoms): 36 s on 16 vCPUs (AMD EPYC).", "r²SCAN bands of a film, in VASP, 2 runs (4 to 9 atoms): 1,526 to 12,894 s each on 16 vCPUs (AMD EPYC).", "r²SCAN single point of a film, in VASP, 4 runs (4 to 9 atoms): 387 to 1,315 s each on 16 vCPUs (AMD EPYC).", "r²SCAN single point of a bulk crystal, in VASP (2 atoms): 75 s on 16 vCPUs (AMD EPYC).", "RPBE bands of a film, in VASP, 2 runs (4 to 9 atoms): 569 to 4,844 s each on 16 vCPUs (AMD EPYC).", "RPBE single point of a film, in VASP, 4 runs (4 to 9 atoms): 122 to 537 s each on 16 vCPUs (AMD EPYC, Intel Xeon).", "RPBE single point of a bulk crystal, in VASP (2 atoms): 36 s on 16 vCPUs (AMD EPYC).", "PBEsol relaxation of a film, in VASP, which ended unfinished (9 atoms): 6,009 s on 16 vCPUs (AMD EPYC).", "PBEsol relaxation of a molecule, in VASP, 2 runs (2 atoms): 14 to 30 s each on 16 vCPUs (AMD EPYC).", "PBEsol single point of a molecule, in VASP (2 atoms): 14 s on 16 vCPUs (AMD EPYC).", "r²SCAN relaxation of a molecule, in VASP, 2 runs (2 atoms): 24 to 63 s each on 16 vCPUs (AMD EPYC).", "r²SCAN single point of a molecule, in VASP (2 atoms): 34 s on 16 vCPUs (AMD EPYC).", "RPBE relaxation of a molecule, in VASP, 2 runs (2 atoms): 17 to 28 s each on 16 vCPUs (AMD EPYC).", "RPBE single point of a molecule, in VASP (2 atoms): 13 s on 16 vCPUs (AMD EPYC)."]}